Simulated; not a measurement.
{"formula": "Ti4Nb3Sn", "space_group": "P4/mmm", "property": "orbital make-up of the electronic states", "method": {"name": "r²SCAN, with Löwdin's projections of the states", "program": "our DFT code", "known_error": "In our tests on 61 crystals, our DFT code and VASP agreed within 0.05 eV on a centre and 1 point on a share nine times in ten, but another choice of orbitals often changes a share by 10 to 60% of itself, and typically moves a centre by 0.1 eV, or by 0.3 for an early metal's d and 0.7 for a metal's p."}, "notes": ["Our DFT code projects the states on free atoms' orbitals, made orthogonal by Löwdin's method, and our own script averages over energy, so counts and shares are approximate.", "A shell's centre is the mean energy of the middle 80% of its filled states, over all its element's atoms, and its marks are the means around their 10% and 90% points. Its count includes its share of the bonds, so a formally empty shell has one too.", "Energies are from the Fermi level, and states are counted down to −17 eV. A shell may have gaps between its marks, so its centre is a mean and needn't be a level. Weight in a distant band can pull a mark far out, and the centre too.", "Densities of states are of both spins, and are converged to about 5%, except beside narrow peaks and in dips. Those at the Fermi level are averaged over about 0.1 eV, so beside a steep edge they take in its tail.", "The rest of the states lies in shells that aren't named, such as most elements' outer s, or in no orbital, as between the atoms. Most metals' empty p shells aren't projected on, so their neighbours' counts and shares take in part of that weight.", "These states are calculated without spin–orbit coupling, which would split Sn 5p.", "The remaining notes are on the crystal's structure and ground state.", "r²SCAN can give a metal moments that are too large, or that the real one lacks, and can choose the wrong order."], "values": {"filled_shells": {"Ti 3d": {"electrons_per_atom": 2.9, "centre_eV": -1.28, "lower_mark_eV": -3.0, "upper_mark_eV": -0.3}, "Nb 4d": {"electrons_per_atom": 4.5, "centre_eV": -1.51, "lower_mark_eV": -3.1, "upper_mark_eV": -0.4}, "Sn 5s": {"electrons_per_atom": 1.3, "centre_eV": -8.29, "lower_mark_eV": -8.8, "upper_mark_eV": -5.5}, "Sn 5p": {"electrons_per_atom": 3.1, "centre_eV": -3.13, "lower_mark_eV": -4.6, "upper_mark_eV": -1.1}}, "states_at_the_fermi_level_per_eV_per_atom": 0.78, "mean_states_per_eV_per_atom_in_ranges_from_the_fermi_level": {"−1.5 to 0 eV": 1.38, "−0.3 to 0 eV": 1.04, "0 to 0.3 eV": 0.76, "0 to 1.5 eV": 0.82}, "shares_at_the_fermi_level_percent": {"Ti 3d": 48, "Nb 4d": 32, "Sn 5p": 3, "the rest": 16}, "states_at_the_fermi_level_per_eV_per_atom_of_its_element": {"Ti 3d": 0.75, "Nb 4d": 0.68, "Sn 5s": 0.02, "Sn 5p": 0.19}}, "structure": {"cell": {"a": 4.646, "c": 6.62}, "sites": [["Ti", "4i", 0, 0.5, 0.2386], ["Nb", "1a", 0, 0, 0], ["Nb", "1b", 0, 0, 0.5], ["Nb", "1c", 0.5, 0.5, 0], ["Sn", "1d", 0.5, 0.5, 0.5]], "relaxed_in": "r²SCAN", "starting_structure": "a calculated one from the Alexandria database"}, "ground_state": {"method": "r²SCAN", "program": "our DFT code", "energy_above_hull_meV_per_atom": 49, "magnetic_order": "antiferromagnetic"}, "notes_on_the_results": {"notes": ["Within 1.5 eV of the Fermi level the density of states, per eV and atom and averaged over about 0.1 eV, is highest (2.04) at −0.85 eV. It stays above half of that from −1.58 to −0.08 eV, which reaches beyond those 1.5 eV. Within 1.5 eV of the Fermi level it is lowest (0.42) at +1.00 eV."]}, "run_times": {"this_property": ["Our DFT code, r²SCAN single point with density of states (8 atoms, 384 k-points, 1,960-point k-mesh for the density of states, spin-polarised): 65 s on 16 vCPUs (AMD EPYC)."]}}